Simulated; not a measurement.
{"formula": "V4As3", "space_group": "C2/m", "property": "surface energy and work function", "of": {"face": "(2 0 -1)", "terminations": ["V, with VAs at 0.79 Å beneath it as cut", "VAs, with VAs2 at 0.94 Å beneath it as cut"]}, "method": {"name": "r²SCAN on a slab", "program": "dft", "known_error": "In our r²SCAN tests on four faces of Fe and Ni, work functions were 0.25 to 1.0 eV too low, and Fe's mean surface energy matched measurement; other magnets' are untested."}, "notes": ["The slab was started in the crystal's magnetic order, and no other was tried at the face.", "The surface stress is rough: in our test on one face of a metal, it went from 0.8 to 1.9 N/m with the mesh and the thickness.", "The moments are sizes, for each element's outermost atoms, however deep those lie. Each is within a sphere whose radius is about 0.4 of its atom's shortest bond, so a change in that bond at the face changes the value by that alone.", "The cut breaks 19.5 V–As (2.49 to 2.57 Å) and 8.3 V–V (3.16 to 3.17 Å) bonds per nm², for the two new faces together.", "The slab's two sides differ, so its energy and stress are their means, and any pair of numbers is in the order of the terminations.", "The slab is bare and stoichiometric. A learned potential (PET-OMat) chose its cut and starting positions, from which r²SCAN relaxed it, with its middle held. A reconstruction may have been missed, and no other thickness was tried.", "The remaining notes are on the crystal's structure and ground state.", "r²SCAN can give a metal moments that are too large, or that the real one lacks, and can choose the wrong order.", "r²SCAN's large moments on V made several metals' volumes over 5% too large in our tests."], "structure": {"cell": {"a": 13.839, "b": 3.375, "c": 9.47, "beta": 100.52}, "sites": [["V", "2a", 0, 0, 0], ["V", "2c", 0, 0, 0.5], ["V", "4i", 0.2217, 0, 0.1614], ["V", "4i", 0.3457, 0, 0.5575], ["V", "4i", 0.4374, 0, 0.2814], ["As", "4i", 0.0686, 0, 0.2652], ["As", "4i", 0.1834, 0, 0.6527], ["As", "4i", 0.3643, 0, 0.0187]], "relaxed_in": "r²SCAN", "starting_structure": "a measured one from the Crystallography Open Database", "slab": {"atoms": 56, "thickness_A": 12.1, "surface_cell": {"a": 3.38, "b": 21.32, "gamma": 90.0}}}, "values": {"mean_surface_energy_J_per_m2": 1.41, "work_function_eV": [3.58, 4.38], "mean_tensile_surface_stress_averaged_over_directions_N_per_m": 0.5, "outer_atoms_move_out_from_slab_middle_A": [{"V": -0.25}, {"V": -0.24, "As": 0.09}], "moment_within_spheres_of_topmost_atoms_μB": [{"V": 2.29}, {"V": 1.79}], "their_moment_within_spheres_in_the_crystal_μB": [{"V": 1.52}, {"V": 1.59}]}, "ground_state": {"method": "r²SCAN", "program": "dft", "energy_above_hull_meV_per_atom": 0, "magnetic_order": "antiferromagnetic"}, "notes_on_the_results": {"notes": ["Another cut of this face gives 1.36 J/m²."]}, "run_times": {"this_property": ["The learned potential PET-OMat, first guess at the structure, which DFT may not use (28 atoms): 9 s on 4 vCPUs (Intel Xeon).", "The learned potential PET-OMat, screening and relaxations of candidate slabs, 3 runs (at most 96 atoms): from 41 s (1 face) to 3.7 min (9 faces) on 16 vCPUs (Intel Xeon), summing to 5.5 min.", "r²SCAN relaxation in a fixed cell, 5 runs (56 atoms, spin-polarised, cell with vacuum): from 4.3 min (33 k-points, 5 steps) to 6.7 min (22 k-points, 6 steps) on 16 vCPUs (AMD EPYC), summing to 27 min.", "r²SCAN single point, 8 runs (spin-polarised): from 87 s (28 atoms, 448 k-points) to 5.3 min (56 atoms, 64 k-points, cell with vacuum) on 16 vCPUs (AMD EPYC), summing to 26 min.", "Together these used 16 vCPU-hours.", "These runs were for 5 cuts of its faces together."]}}